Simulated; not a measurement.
{"formula": "BaCa2In6O12", "space_group": "P-6", "property": "large polarons", "method": {"name": "r²SCAN, by Fröhlich's model and Feynman's solution of it, from the band masses, the Born charges and the vibrations at Γ", "program": "dft", "known_error": "In our tests on six simple semiconductors and halides, the electrons' coupling lay within 20% of the value that follows from measurements in five (listed by Devreese, arXiv:cond-mat/0004497) and was half of it in CuCl (whose measured phonon we took from memory), and holes, edges of d or f bands and compounds of Pb, Bi or Po weren't tested."}, "notes": ["Spin–orbit coupling is left out. Where an edge is made of the levels of In, other than s levels, it can change that carrier's mass severalfold, and the other values change with the mass.", "Masses are in electron masses, at the polar phonons' energy from each band edge, and α is the Fröhlich coupling. The model leaves out short-range forces, which can trap a carrier whatever its α.", "Here k is in the reciprocal vectors of the cell that is given.", "The remaining notes are on the crystal's structure and ground state.", "The gap in r²SCAN is typically 20 to 30% too narrow, by our tests."], "structure": {"cell": {"a": 9.907, "c": 3.249}, "sites": [["Ba", "1a", 0, 0, 0], ["Ca", "1c", "1/3", "2/3", 0], ["Ca", "1f", "2/3", "1/3", 0.5], ["In", "3j", 0.005, 0.3531, 0], ["In", "3k", 0.3525, 0.3482, 0.5], ["O", "3j", 0.1126, 0.8019, 0], ["O", "3j", 0.5316, 0.3975, 0], ["O", "3k", 0.1304, 0.5285, 0.5], ["O", "3k", 0.2859, 0.1017, 0.5]], "relaxed_in": "r²SCAN", "starting_structure": "a calculated one from the Materials Project"}, "values": {"electron_frohlich_coupling": 1.44, "electron_polaron_binding_meV": 85, "electron_polaron_mass_m_e": 0.37, "hole_frohlich_coupling": null, "hole_polaron_binding_meV": null, "hole_polaron_mass_m_e": null, "mean_longitudinal_polar_phonon_meV": 58}, "ground_state": {"method": "r²SCAN", "program": "dft", "energy_above_hull_meV_per_atom": 0, "magnetic_order": "none"}, "notes_on_the_results": {"notes": ["ε∞ is 4.23 and ε₀ is 15.9, and 1/ε∞ − 1/ε₀, as a mean over directions, is 0.173. The longitudinal polar modes that screen most lie between 36 and 71 meV.", "Electrons, at Γ: the conductivity mass is 0.28, and α uses ⟨√m⟩² = 0.28. Summed over the polar modes, α is 1.44, and with a mean phonon of 58 meV the length √(ħ/2mω) is 15.5 Å. The polaron is bound by 84.9 meV, and its mass is 0.37.", "Holes, at a point near k = (0, 0, 0.08): the conductivity mass is 4.7, and α uses ⟨√m⟩² = 6.0. Summed over the polar modes, α is 6.72, and with a mean phonon of 58 meV the length √(ħ/2mω) is 3.3 Å. The polaron is bound by 445 meV, and its mass is 76. With the band's anisotropy, the coupling adds to the polaron's mass, to first order, as α = 7.92 would in a round band. By direction and band, the masses run from about 3.4 to 13 or more, so one mass stands for them only roughly. The polaron's binding and mass are unsure, since so strongly coupled a carrier may well trap itself and hop, which a large polaron's model doesn't describe. Many carriers would lie further from the edge than the band was followed, so the conductivity mass and the polaron's mass are rough. None of these numbers for the holes counts as a value, since in some directions their band turns back short of the energy at which its mass is fitted, so that the fitted masses jump from one direction to the next, and since in r²SCAN another valley, or a flat stretch of the band, lies within 0.05 eV of their edge, and the model leaves that out.", "Each band within 0.12 eV of an edge is calculated out to 0.4 Å⁻¹ from it, and interpolated smoothly between the calculated directions. The conductivity mass is from the carriers' mean squared speed in those bands, by Boltzmann's weights. Their kT is set to two fifths of the phonons' energy, so that a parabolic band's current would be carried at that energy.", "For the coupling and the range of masses, a band is taken as a parabola in each direction, which understates α and the polaron's mass where it flattens further out. Where it doesn't reach the phonons' energy, the parabola is fitted where it comes nearest to that, and is rough. In the coupling, a split-off band counts by its Boltzmann factor at 300 K, or is left out if it's over 0.04 eV away and flat in some direction. A polaron's mass is the conductivity mass times the factor that Feynman's whole solution gives for the ellipsoid that best fits its band.", "The remaining notes are on the crystal's structure and ground state.", "The crystal's relaxation began in space group P3 with 21 atoms in the primitive cell, and ended within 0.03 Å of the higher symmetry of space group P-6."]}, "run_times": {"this_property": ["r²SCAN DFPT Γ-point phonons, permittivity and Born charges with their ground state (21 atoms, 81 k-points, further k-points of its own for the field's response): 73 s on 16 vCPUs (AMD EPYC).", "r²SCAN single point with band energies, 2 runs (21 atoms, 63 k-points): 13 s (bands at 64 k-points) and 32 s (bands at 49 k-points) on 16 vCPUs.", "r²SCAN single point with band energies, 4 runs (21 atoms, 63 k-points): from 25 s (bands at 1 k-point) to 30 s (bands at 7 k-points) on 4 vCPUs (Intel Xeon), summing to 1.8 min.", "Together these used 39 vCPU-minutes."]}}